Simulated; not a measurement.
{"pair": "Ti–Mn", "atomic_numbers": [22, 25], "series": ["Short-range repulsion between Ti and another atom", "Short-range repulsion between Mn and another atom"], "about": "The energy of two neutral atoms as they're pushed together, over that of the separate atoms in the same method. It sets how an ion scatters and slows in plasma etching, sputtering and implantation. Each value is that of the lowest electronic state found with the nuclei at rest. A real collision can be too fast to stay in that state, and can eject electrons, and in a solid the neighbours change the last few eV.", "method": "All-electron calculations in PySCF, spin-unrestricted, with scalar relativity (spin-free X2C), Gaussian nuclei, density fitting and no spin–orbit coupling. The basis is Dyall's uncontracted all-electron triple-zeta one, to which we added even-tempered diffuse functions, and d and f functions in its gaps. It has no counterpoise correction. Of the functionals, r²SCAN is the main one, and only ωB97M-V has a term for dispersion.", "search": "At each distance r²SCAN searched the spins and the numbers of filled σ, π, δ and φ orbitals, in the like double-zeta basis, with real orbitals and the symmetry C2v. It moved one electron at a time, tried the neighbouring distances' configurations and orbitals, and tried opposite spins on the two atoms. The other methods ranked up to twelve of its configurations within 2 eV of its lowest, in that basis. Its own lowest few and each of theirs were then run in the triple-zeta basis, where each method gives its lowest. They all start from r²SCAN's orbitals, so they can miss a state that it puts higher or lacks, as where Hartree–Fock would part the two spins further, or slide into another of the same symmetry. No solution's stability was tested, so one may be a saddle point, and too high. For each free atom, up to eight within 2 eV were run in every method. A d-block atom was also run from every high-spin filling of its s and d orbitals, and of their hybrids. Under about 100 eV, Hartree–Fock then made a like search of its own for the pair, and gives the lower of its two results. MP2 and CCSD(T) weren't run on that search's states.", "correlated_methods": "CCSD(T) is unrestricted MP2 in the triple-zeta basis, plus the difference between CCSD(T) and MP2 in the double-zeta one, without its highest empty orbitals. For the pair it's the lowest over the configurations that are lowest in r²SCAN, ωB97M-V or MP2. A run with an amplitude over 0.6 has broken down, and isn't counted, for the pair or for an atom. CCSD(T) also needs the same Hartree–Fock determinant in both bases. So under 100 eV it isn't given where a jump in the difference between their MP2 correlation energies suggests otherwise, as at about 0.2% of points. MP2 and CCSD(T) correlate the outer 27 of the 47 electrons, and are given only at distances where a gap still lies between those and the rest. In MP2 tests of four heavy pairs that freeze shallow shells, that raised the repulsion by up to 4% at 20 to 110 eV, and by up to 16% at a few eV.", "formulas": "ZBL, Kr–C and Molière aren't calculations of this pair. They're the general screened Coulomb formulas that simulators of sputtering and implantation use, with the last two on Firsov's screening length, as in SDTrimSP's manual (Mutzke et al., report IPP 2019-02).", "numerical_checks": "A sample of 89 pairs was searched again, about twice as widely. Atoms with open d shells are the hardest to search, and there is one such atom in 39 of those pairs, and two in 14. Of the sample's 1845 distances, the second search was over 0.05 eV lower at 5 (at worst by 0.08 eV, for Mg–La at 2.2 Å, or 4% of its energy of 2.11 eV), and the first at 4 (at worst by 0.12 eV, for Br–Zr at 2 Å, or 7.1% of its energy of -1.67 eV). At 24 test geometries of 12 pairs, a much finer grid, exact integrals on the same density, and dropping fewer nearly dependent functions each moved r²SCAN's repulsion by at most 0.004 eV, and at most 0.7%.", "lab_check": "This sort of pair hasn't been checked against measurements, which we have only for pairs of noble gases. Pairs of noble gases missed our check against 26 curves of 14 pairs, which were fitted to the scattering of fast beams between 1954 and 1974, and mostly come from one review (Leonas, Sov. Phys. Usp. 15, 266 (1973)). At the middles of those curves, from 0.4 to 78 eV, r²SCAN's closest approach is off by a mean 5.4% (the mark was 5%, the signed mean is +3.7% and the worst 13%), CCSD(T)'s by 5.4% and the ZBL formula's by 9.7%. In its changes between pairs, of a mean 0.61 Å, r²SCAN is off by 21% (the mark was a third), with the right sign in 219 of the 222 over 0.1 Å.", "doubts": ["CCSD(T) puts the free Ti atom's configuration that is lowest in r²SCAN 0.9 eV over another. So the two methods' curves end in unlike atoms, and r²SCAN's last few eV are less sure, as are the formulas' errors against them.", "Some of these results are doubtful; see the notes after them."], "free_atoms_in_r²SCAN": {"Ti": {"spin": 4, "highest_filled_level_eV": -2.77, "spin_in_other_methods": {"PBE0": 2, "ωB97M-V": 2, "Hartree–Fock": 2, "MP2": 2, "CCSD(T)": 2}}, "Mn": {"spin": 5, "highest_filled_level_eV": -4.55}}, "energies_eV": [{"distance_Å": 0.2, "r²SCAN": 10293.6, "LDA": 10273.3, "PBE0": 10290.1, "ωB97M-V": 10295.3, "Hartree–Fock": 10305.0, "ZBL": 10088.2, "Kr–C": 10184.0, "Molière": 9866.1}, {"distance_Å": 0.25, "r²SCAN": 6357.5, "LDA": 6339.7, "PBE0": 6354.4, "ωB97M-V": 6358.3, "Hartree–Fock": 6368.3, "MP2": 6363.0, "CCSD(T)": 6364.3, "ZBL": 6250.1, "Kr–C": 6387.1, "Molière": 6304.6}, {"distance_Å": 0.3, "r²SCAN": 4074.6, "LDA": 4060.0, "PBE0": 4072.0, "ωB97M-V": 4075.4, "Hartree–Fock": 4081.8, "MP2": 4077.6, "CCSD(T)": 4078.9, "ZBL": 4096.4, "Kr–C": 4237.9, "Molière": 4300.5}, {"distance_Å": 0.35, "r²SCAN": 2726.1, "LDA": 2713.7, "PBE0": 2724.0, "ωB97M-V": 2727.1, "Hartree–Fock": 2732.1, "MP2": 2728.3, "CCSD(T)": 2729.6, "ZBL": 2799.2, "Kr–C": 2926.0, "Molière": 3071.1}, {"distance_Å": 0.4, "r²SCAN": 1905.4, "LDA": 1894.7, "PBE0": 1903.9, "ωB97M-V": 1907.0, "Hartree–Fock": 1911.1, "MP2": 1907.4, "CCSD(T)": 1908.9, "ZBL": 1976.1, "Kr–C": 2081.9, "Molière": 2266.7}, {"distance_Å": 0.45, "r²SCAN": 1385.6, "LDA": 1376.6, "PBE0": 1384.7, "ωB97M-V": 1387.3, "Hartree–Fock": 1391.7, "MP2": 1387.6, "CCSD(T)": 1389.2, "ZBL": 1432.3, "Kr–C": 1517.1, "Molière": 1713.9}, {"distance_Å": 0.5, "r²SCAN": 1026.8, "LDA": 1019.0, "PBE0": 1026.5, "ωB97M-V": 1028.6, "Hartree–Fock": 1034.7, "MP2": 1028.4, "CCSD(T)": 1030.7, "ZBL": 1060.8, "Kr–C": 1127.5, "Molière": 1319.4}, {"distance_Å": 0.6, "r²SCAN": 527.6, "LDA": 521.0, "PBE0": 527.3, "ωB97M-V": 528.9, "Hartree–Fock": 535.6, "MP2": 527.1, "CCSD(T)": 530.0, "ZBL": 612.4, "Kr–C": 653.3, "Molière": 812.5}, {"distance_Å": 0.7, "r²SCAN": 278.6, "LDA": 273.1, "PBE0": 278.7, "ωB97M-V": 280.1, "Hartree–Fock": 287.5, "MP2": 277.4, "CCSD(T)": 280.7, "ZBL": 372.4, "Kr–C": 398.0, "Molière": 518.1}, {"distance_Å": 0.8, "r²SCAN": 153.0, "LDA": 148.2, "PBE0": 153.2, "ωB97M-V": 154.5, "Hartree–Fock": 162.3, "MP2": 151.1, "CCSD(T)": 155.0, "ZBL": 235.3, "Kr–C": 252.0, "Molière": 338.1}, {"distance_Å": 0.9, "r²SCAN": 86.64, "LDA": 82.21, "PBE0": 87.06, "ωB97M-V": 88.23, "Hartree–Fock": 97.08, "MP2": 83.97, "CCSD(T)": 88.63, "ZBL": 153.2, "Kr–C": 164.4, "Molière": 224.5}, {"distance_Å": 1.0, "r²SCAN": 49.2, "LDA": 44.9, "PBE0": 49.83, "ωB97M-V": 50.92, "Hartree–Fock": 60.9, "MP2": 45.36, "CCSD(T)": 51.16, "ZBL": 102.2, "Kr–C": 109.7, "Molière": 151.0}, {"distance_Å": 1.1, "r²SCAN": 26.85, "LDA": 22.59, "PBE0": 27.68, "ωB97M-V": 28.7, "Hartree–Fock": 39.66, "MP2": 21.53, "CCSD(T)": 28.67, "ZBL": 69.53, "Kr–C": 74.59, "Molière": 102.6}, {"distance_Å": 1.2, "r²SCAN": 13.46, "LDA": 9.245, "PBE0": 14.5, "ωB97M-V": 15.46, "Hartree–Fock": 27.18, "MP2": 6.611, "CCSD(T)": 15.08, "ZBL": 48.16, "Kr–C": 51.42, "Molière": 70.27}, {"distance_Å": 1.3, "r²SCAN": 5.829, "LDA": 1.673, "PBE0": 7.082, "ωB97M-V": 8.027, "Hartree–Fock": 19.35, "MP2": -1.81, "CCSD(T)": 7.336, "ZBL": 33.88, "Kr–C": 35.86, "Molière": 48.49}, {"distance_Å": 1.4, "r²SCAN": 1.889, "LDA": -2.212, "PBE0": 3.337, "ωB97M-V": 4.29, "Hartree–Fock": 14.12, "MP2": -6.017, "CCSD(T)": 3.479, "ZBL": 24.19, "Kr–C": 25.23, "Molière": 33.65}, {"distance_Å": 1.5, "r²SCAN": 0.205, "LDA": -3.85, "PBE0": 1.649, "ωB97M-V": 2.561, "Hartree–Fock": 10.71, "MP2": 2.877, "CCSD(T)": 1.84, "ZBL": 17.5, "Kr–C": 17.88, "Molière": 23.48}, {"distance_Å": 1.6, "r²SCAN": -0.791, "LDA": -4.34, "PBE0": 0.607, "ωB97M-V": 1.59, "Hartree–Fock": 8.401, "MP2": 2.672, "CCSD(T)": 0.87, "ZBL": 12.81, "Kr–C": 12.75, "Molière": 16.45}, {"distance_Å": 1.8, "r²SCAN": -1.338, "LDA": -4.327, "PBE0": -0.218, "ωB97M-V": 0.757, "Hartree–Fock": 5.354, "MP2": 1.965, "CCSD(T)": 0.27, "ZBL": 7.102, "Kr–C": 6.578, "Molière": 8.171}], "closest_approach": {"about": "The turning point of a head-on collision with that energy in the centre-of-mass frame, by interpolating each method's energies.", "values": [{"energy_eV": 1, "distance_Å": {"r²SCAN": 1.445, "LDA": 1.313, "PBE0": 1.555, "ωB97M-V": 1.717, "CCSD(T)": 1.58, "ZBL": 2.567, "Kr–C": 2.392, "Molière": 2.42}, "formulas'_errors_in_%_of_r²SCAN's_distance": {"ZBL": 77.7, "Kr–C": 65.6, "Molière": 67.5}, "of_the_methods_but_Hartree–Fock": {"spread_in_%_of_r²SCAN's_distance": 28.0, "against_ZBL": "all stop the atoms closer together"}}, {"energy_eV": 3, "distance_Å": {"r²SCAN": 1.363, "LDA": 1.277, "PBE0": 1.415, "ωB97M-V": 1.468, "MP2": 1.235, "CCSD(T)": 1.423, "ZBL": 2.118, "Kr–C": 2.043, "Molière": 2.093}, "formulas'_errors_in_%_of_r²SCAN's_distance": {"ZBL": 55.4, "Kr–C": 49.9, "Molière": 53.6}, "of_the_methods_but_Hartree–Fock": {"spread_in_%_of_r²SCAN's_distance": 17.1, "against_ZBL": "all stop the atoms closer together"}}, {"energy_eV": 10, "distance_Å": {"r²SCAN": 1.238, "LDA": 1.193, "PBE0": 1.253, "ωB97M-V": 1.266, "Hartree–Fock": 1.527, "MP2": 1.172, "CCSD(T)": 1.258, "ZBL": 1.682, "Kr–C": 1.673, "Molière": 1.742}, "formulas'_errors_in_%_of_r²SCAN's_distance": {"ZBL": 35.9, "Kr–C": 35.1, "Molière": 40.7}, "of_the_methods_but_Hartree–Fock": {"spread_in_%_of_r²SCAN's_distance": 7.6, "against_ZBL": "all stop the atoms closer together"}}, {"energy_eV": 30, "distance_Å": {"r²SCAN": 1.082, "LDA": 1.061, "PBE0": 1.087, "ωB97M-V": 1.092, "Hartree–Fock": 1.173, "MP2": 1.059, "CCSD(T)": 1.092, "ZBL": 1.336, "Kr–C": 1.35, "Molière": 1.432}, "formulas'_errors_in_%_of_r²SCAN's_distance": {"ZBL": 23.4, "Kr–C": 24.8, "Molière": 32.3}, "of_the_methods_but_Hartree–Fock": {"spread_in_%_of_r²SCAN's_distance": 3.1, "against_ZBL": "all stop the atoms closer together"}}, {"energy_eV": 100, "distance_Å": {"r²SCAN": 0.875, "LDA": 0.867, "PBE0": 0.875, "ωB97M-V": 0.877, "Hartree–Fock": 0.894, "MP2": 0.87, "CCSD(T)": 0.878, "ZBL": 1.005, "Kr–C": 1.024, "Molière": 1.107}, "formulas'_errors_in_%_of_r²SCAN's_distance": {"ZBL": 15.0, "Kr–C": 17.0, "Molière": 26.5}, "of_the_methods_but_Hartree–Fock": {"spread_in_%_of_r²SCAN's_distance": 1.3, "against_ZBL": "all stop the atoms closer together"}}, {"energy_eV": 300, "distance_Å": {"r²SCAN": 0.688, "LDA": 0.685, "PBE0": 0.688, "ωB97M-V": 0.689, "Hartree–Fock": 0.693, "MP2": 0.687, "CCSD(T)": 0.689, "ZBL": 0.746, "Kr–C": 0.761, "Molière": 0.829}, "formulas'_errors_in_%_of_r²SCAN's_distance": {"ZBL": 8.4, "Kr–C": 10.6, "Molière": 20.5}, "of_the_methods_but_Hartree–Fock": {"spread_in_%_of_r²SCAN's_distance": 0.6, "against_ZBL": "all stop the atoms closer together"}}, {"energy_eV": 1000, "distance_Å": {"r²SCAN": 0.504, "LDA": 0.503, "PBE0": 0.504, "ωB97M-V": 0.504, "Hartree–Fock": 0.505, "MP2": 0.504, "CCSD(T)": 0.505, "ZBL": 0.51, "Kr–C": 0.521, "Molière": 0.556}, "formulas'_errors_in_%_of_r²SCAN's_distance": {"ZBL": 1.2, "Kr–C": 3.4, "Molière": 10.3}, "of_the_methods_but_Hartree–Fock": {"spread_in_%_of_r²SCAN's_distance": 0.4, "against_ZBL": "all stop the atoms closer together"}}, {"energy_eV": 3000, "distance_Å": {"r²SCAN": 0.3376, "LDA": 0.337, "PBE0": 0.3375, "ωB97M-V": 0.3376, "Hartree–Fock": 0.3378, "MP2": 0.3377, "CCSD(T)": 0.3377, "ZBL": 0.3405, "Kr–C": 0.3465, "Molière": 0.3537}, "formulas'_errors_in_%_of_r²SCAN's_distance": {"ZBL": 0.9, "Kr–C": 2.6, "Molière": 4.8}, "of_the_methods_but_Hartree–Fock": {"spread_in_%_of_r²SCAN's_distance": 0.2, "against_ZBL": "all stop the atoms closer together"}}]}, "momentum_transfer_cross_section": {"about": "The classical scattering integral of 1 − cos θ over the impact area, at that energy in the centre-of-mass frame, by our own quadrature. A calculated curve counts only where it's positive, so the pair's attraction is left out. The nuclear stopping is the energy that the moving atom loses to one at rest, integrated over the impact area, and so is that area times half its loss in a head-on collision. It's for the elements' mean masses, and leaves out electronic stopping.", "values": [{"energy_eV": 100, "area_Å²": {"r²SCAN": 2.78, "LDA": 2.73, "PBE0": 2.78, "CCSD(T)": 2.8, "ZBL": 3.79, "Kr–C": 3.93, "Molière": 4.53}, "formulas'_errors_in_%_of_r²SCAN's_area": {"ZBL": 36.2, "Kr–C": 41.2, "Molière": 62.9}, "nuclear_stopping": {"Ti on Mn": {"energy_in_the_laboratory_eV": 187, "eV_Å²": {"r²SCAN": 259.0, "ZBL": 353.0}}, "Mn on Ti": {"energy_in_the_laboratory_eV": 215, "eV_Å²": {"r²SCAN": 297.0, "ZBL": 405.0}}}}, {"energy_eV": 300, "area_Å²": {"r²SCAN": 1.76, "LDA": 1.75, "PBE0": 1.76, "CCSD(T)": 1.77, "ZBL": 2.16, "Kr–C": 2.25, "Molière": 2.66}, "formulas'_errors_in_%_of_r²SCAN's_area": {"ZBL": 22.5, "Kr–C": 27.5, "Molière": 51.0}, "nuclear_stopping": {"Ti on Mn": {"energy_in_the_laboratory_eV": 561, "eV_Å²": {"r²SCAN": 493.0, "ZBL": 603.0}}, "Mn on Ti": {"energy_in_the_laboratory_eV": 644, "eV_Å²": {"r²SCAN": 565.0, "ZBL": 692.0}}}}, {"energy_eV": 1000, "area_Å²": {"r²SCAN": 0.984, "LDA": 0.98, "PBE0": 0.983, "CCSD(T)": 0.986, "ZBL": 1.06, "Kr–C": 1.1, "Molière": 1.29}, "formulas'_errors_in_%_of_r²SCAN's_area": {"ZBL": 7.5, "Kr–C": 12.1, "Molière": 31.0}, "nuclear_stopping": {"Ti on Mn": {"energy_in_the_laboratory_eV": 1871, "eV_Å²": {"r²SCAN": 917.0, "ZBL": 985.0}}, "Mn on Ti": {"energy_in_the_laboratory_eV": 2148, "eV_Å²": {"r²SCAN": 1050.0, "ZBL": 1130.0}}}}, {"energy_eV": 3000, "area_Å²": {"r²SCAN": 0.488, "LDA": 0.486, "PBE0": 0.487, "CCSD(T)": 0.488, "ZBL": 0.497, "Kr–C": 0.517, "Molière": 0.566}, "formulas'_errors_in_%_of_r²SCAN's_area": {"ZBL": 1.9, "Kr–C": 6.1, "Molière": 16.0}, "nuclear_stopping": {"Ti on Mn": {"energy_in_the_laboratory_eV": 5614, "eV_Å²": {"r²SCAN": 1360.0, "ZBL": 1390.0}}, "Mn on Ti": {"energy_in_the_laboratory_eV": 6443, "eV_Å²": {"r²SCAN": 1560.0, "ZBL": 1590.0}}}}]}, "electronic_states": {"about": "In r²SCAN. The screening is the energy as a share of the bare nuclei's repulsion. The spin is the excess of electrons with one spin over those with the other, or 2S. Where S² is well over S(S + 1), the determinant mixes several spin states, and its spin needn't be the true ground state's. Other methods' spins are given where their lowest configuration's differs. A dipole is positive if the second atom's end is. The next configuration's energy is over the lowest's, and is given only where one that was run lies within 1 eV. It has to differ in its numbers of σ, π, δ or φ electrons, or of doubly filled orbitals.", "values": [{"distance_Å": 0.2, "screening": 0.26, "electrons": "21 σ, 20 π, 6 δ", "spin": 3, "S²": 3.76, "highest_filled_level_eV": -4.24, "dipole_D": 1.28, "next_configuration_eV": 0.4, "starts_tried": 17}, {"distance_Å": 0.25, "screening": 0.201, "electrons": "20 σ, 23 π, 4 δ", "spin": 1, "S²": 0.76, "highest_filled_level_eV": -3.35, "dipole_D": -1.72, "spin_in_other_methods": {"MP2": 3}, "next_configuration_eV": 0.18, "starts_tried": 14}, {"distance_Å": 0.3, "screening": 0.154, "electrons": "20 σ, 23 π, 4 δ", "spin": 1, "S²": 0.77, "highest_filled_level_eV": -4.46, "dipole_D": -1.89, "next_configuration_eV": 0.81, "starts_tried": 11}, {"distance_Å": 0.35, "screening": 0.12, "electrons": "20 σ, 23 π, 4 δ", "spin": 1, "S²": 0.77, "highest_filled_level_eV": -4.14, "dipole_D": -1.99, "spin_in_other_methods": {"Hartree–Fock": 3}, "next_configuration_eV": 0.08, "starts_tried": 11}, {"distance_Å": 0.4, "screening": 0.0962, "electrons": "21 σ, 22 π, 4 δ", "spin": 3, "S²": 3.75, "highest_filled_level_eV": -4.49, "dipole_D": 0.36, "next_configuration_eV": 0.61, "starts_tried": 13}, {"distance_Å": 0.45, "screening": 0.0787, "electrons": "21 σ, 22 π, 4 δ", "spin": 3, "S²": 3.75, "highest_filled_level_eV": -4.77, "dipole_D": 0.67, "starts_tried": 14}, {"distance_Å": 0.5, "screening": 0.0648, "electrons": "22 σ, 21 π, 4 δ", "spin": 3, "S²": 3.75, "highest_filled_level_eV": -3.78, "dipole_D": -1.01, "next_configuration_eV": 0.6, "starts_tried": 17}, {"distance_Å": 0.6, "screening": 0.04, "electrons": "23 σ, 20 π, 4 δ", "spin": 1, "S²": 0.76, "highest_filled_level_eV": -3.63, "dipole_D": -0.19, "starts_tried": 9}, {"distance_Å": 0.7, "screening": 0.0246, "electrons": "23 σ, 20 π, 4 δ", "spin": 1, "S²": 0.75, "highest_filled_level_eV": -3.49, "dipole_D": -0.22, "starts_tried": 6}, {"distance_Å": 0.8, "screening": 0.0155, "electrons": "23 σ, 20 π, 4 δ", "spin": 1, "S²": 0.75, "highest_filled_level_eV": -3.22, "dipole_D": -0.81, "starts_tried": 6}, {"distance_Å": 0.9, "screening": 0.00985, "electrons": "23 σ, 20 π, 4 δ", "spin": 1, "S²": 0.75, "highest_filled_level_eV": -3.13, "dipole_D": -1.69, "starts_tried": 6}, {"distance_Å": 1.0, "screening": 0.00621, "electrons": "23 σ, 20 π, 4 δ", "spin": 1, "S²": 0.75, "highest_filled_level_eV": -3.08, "dipole_D": -2.16, "starts_tried": 6}, {"distance_Å": 1.1, "screening": 0.00373, "electrons": "23 σ, 20 π, 4 δ", "spin": 1, "S²": 0.75, "highest_filled_level_eV": -3.09, "dipole_D": -2.34, "starts_tried": 8}, {"distance_Å": 1.2, "screening": 0.00204, "electrons": "23 σ, 20 π, 4 δ", "spin": 1, "S²": 0.75, "highest_filled_level_eV": -3.15, "dipole_D": -2.26, "starts_tried": 23}, {"distance_Å": 1.3, "screening": 0.000957, "electrons": "23 σ, 20 π, 4 δ", "spin": 1, "S²": 0.75, "highest_filled_level_eV": -3.29, "dipole_D": -2.03, "starts_tried": 24}, {"distance_Å": 1.4, "screening": 0.000334, "electrons": "23 σ, 20 π, 4 δ", "spin": 1, "S²": 0.75, "highest_filled_level_eV": -3.47, "dipole_D": -1.8, "next_configuration_eV": 0.73, "starts_tried": 24}, {"distance_Å": 1.5, "screening": 3.88e-05, "electrons": "23 σ, 20 π, 4 δ", "spin": 1, "S²": 0.76, "highest_filled_level_eV": -3.1, "dipole_D": -1.68, "next_configuration_eV": 0.04, "starts_tried": 36}, {"distance_Å": 1.6, "screening": -0.00016, "electrons": "24 σ, 20 π, 3 δ", "spin": 1, "S²": 1.26, "highest_filled_level_eV": -4.0, "dipole_D": -0.94, "next_configuration_eV": 0.57, "starts_tried": 24}, {"distance_Å": 1.8, "screening": -0.000304, "electrons": "24 σ, 20 π, 3 δ", "spin": 1, "S²": 2.33, "highest_filled_level_eV": -3.49, "dipole_D": -1.34, "spin_in_other_methods": {"Hartree–Fock": 3}, "starts_tried": 32}]}, "convergence_with_the_basis": [{"distance_Å": 0.35, "r²SCAN_eV": {"double_zeta": 2767.1, "triple_zeta": 2726.1, "quadruple_zeta": 2724.6}, "triple_over_quadruple_in_%": 0.1}, {"distance_Å": 0.7, "r²SCAN_eV": {"double_zeta": 286.6, "triple_zeta": 278.6, "quadruple_zeta": 278.0}, "triple_over_quadruple_in_%": 0.2}, {"distance_Å": 1.1, "r²SCAN_eV": {"double_zeta": 27.81, "triple_zeta": 26.85, "quadruple_zeta": 26.75}, "triple_over_quadruple_in_%": 0.4}, {"distance_Å": 1.4, "r²SCAN_eV": {"double_zeta": 1.948, "triple_zeta": 1.889, "quadruple_zeta": 1.872}, "triple_over_quadruple_in_%": 0.9}], "against_VASP": {"about": "How close VASP's PAW files can come. These are other runs than those above: r²SCAN without spin and with Fermi smearing of 0.3 eV, for the pair and its atoms, so that both codes treat spin and occupations alike. The values are free energies. VASP had its PBE-made files, a cubic box of 11 Å and the stated cutoff. Its error is against PySCF with all electrons, and includes those of its frozen cores, its overlapping spheres, its cutoff and its box, and that of PySCF's basis. The box's reached 3.5% in tests with Cs, at 3 eV. VASP's error is given as a percentage only where the all-electron repulsion is over 3 eV. A null is a run that didn't converge or finish, as VASP's may not where its spheres overlap far.", "values": [{"distance_Å": 0.8, "all_electrons_eV": 147.2, "VASP_eV": {"Ti and Mn at 400 eV": 82.47, "Ti_pv and Mn_pv at 400 eV": 226.0, "Ti_sv_GW and Mn_sv_GW at 900 eV": 230.9}, "error_in_%": {"Ti and Mn at 400 eV": -44.0, "Ti_pv and Mn_pv at 400 eV": 53.5, "Ti_sv_GW and Mn_sv_GW at 900 eV": 56.9}}, {"distance_Å": 0.9, "all_electrons_eV": 80.87, "VASP_eV": {"Ti and Mn at 400 eV": 50.15, "Ti_pv and Mn_pv at 400 eV": 134.3, "Ti_sv_GW and Mn_sv_GW at 900 eV": 120.9}, "error_in_%": {"Ti and Mn at 400 eV": -38.0, "Ti_pv and Mn_pv at 400 eV": 66.0, "Ti_sv_GW and Mn_sv_GW at 900 eV": 49.5}}, {"distance_Å": 1.0, "all_electrons_eV": 43.43, "VASP_eV": {"Ti and Mn at 400 eV": 27.99, "Ti_pv and Mn_pv at 400 eV": 73.84, "Ti_sv_GW and Mn_sv_GW at 900 eV": 59.65}, "error_in_%": {"Ti and Mn at 400 eV": -35.6, "Ti_pv and Mn_pv at 400 eV": 70.0, "Ti_sv_GW and Mn_sv_GW at 900 eV": 37.4}}, {"distance_Å": 1.1, "all_electrons_eV": 21.07, "VASP_eV": {"Ti and Mn at 400 eV": 13.55, "Ti_pv and Mn_pv at 400 eV": 36.43, "Ti_sv_GW and Mn_sv_GW at 900 eV": 27.04}, "error_in_%": {"Ti and Mn at 400 eV": -35.7, "Ti_pv and Mn_pv at 400 eV": 72.9, "Ti_sv_GW and Mn_sv_GW at 900 eV": 28.3}}, {"distance_Å": 1.2, "all_electrons_eV": 7.67, "VASP_eV": {"Ti and Mn at 400 eV": 4.437, "Ti_pv and Mn_pv at 400 eV": 15.94, "Ti_sv_GW and Mn_sv_GW at 900 eV": 9.803}, "error_in_%": {"Ti and Mn at 400 eV": -42.1, "Ti_pv and Mn_pv at 400 eV": 107.9, "Ti_sv_GW and Mn_sv_GW at 900 eV": 27.8}}, {"distance_Å": 1.3, "all_electrons_eV": 0.022, "VASP_eV": {"Ti and Mn at 400 eV": -1.255, "Ti_pv and Mn_pv at 400 eV": 5.127, "Ti_sv_GW and Mn_sv_GW at 900 eV": 0.706}}, {"distance_Å": 1.4, "all_electrons_eV": -3.988, "VASP_eV": {"Ti and Mn at 400 eV": -4.469, "Ti_pv and Mn_pv at 400 eV": -0.538, "Ti_sv_GW and Mn_sv_GW at 900 eV": -3.811}}, {"distance_Å": 1.5, "all_electrons_eV": null, "VASP_eV": {"Ti and Mn at 400 eV": -6.046, "Ti_pv and Mn_pv at 400 eV": -3.498, "Ti_sv_GW and Mn_sv_GW at 900 eV": -5.806}}, {"distance_Å": 1.6, "all_electrons_eV": -6.525, "VASP_eV": {"Ti and Mn at 400 eV": -6.677, "Ti_pv and Mn_pv at 400 eV": -5.019, "Ti_sv_GW and Mn_sv_GW at 900 eV": -6.512}}, {"distance_Å": 1.8, "all_electrons_eV": -6.343, "VASP_eV": {"Ti and Mn at 400 eV": -6.515, "Ti_pv and Mn_pv at 400 eV": -5.867, "Ti_sv_GW and Mn_sv_GW at 900 eV": -6.329}}, {"distance_Å": 2.0, "all_electrons_eV": -5.386, "VASP_eV": {"Ti and Mn at 400 eV": -5.516, "Ti_pv and Mn_pv at 400 eV": -5.247, "Ti_sv_GW and Mn_sv_GW at 900 eV": -5.372}}]}, "notes_on_the_results": {"doubts": ["At 1.3, 1.4, 1.5, 1.6, 1.8 Å a coupled-cluster amplitude is over 0.25, so one determinant describes the pair poorly, and MP2 and CCSD(T) are less sure there.", "At 1, 1.1, 1.2, 1.3, 1.4, 1.6, 1.8 Å MP2 is over 1.5 eV and over 10% from CCSD(T), so its second order isn't enough there."]}, "run_times": ["a free atom's levels in PySCF, in r²SCAN and then Hartree–Fock, to choose its frozen core, 2 runs (1 atoms): 5 to 7 s each on 16 vCPUs (AMD EPYC).", "all-electron runs of a free atom in PySCF: a search of its configurations in r²SCAN, and then LDA, PBE0, ωB97M-V, Hartree–Fock, MP2 and CCSD(T), 2 runs (1 atoms): 37 to 135 s each on 16 vCPUs (AMD EPYC).", "all-electron runs of the pair at each distance in PySCF: a search of its configurations in r²SCAN, and then LDA, PBE0, ωB97M-V, Hartree–Fock, MP2 and CCSD(T) (2 atoms): 6,140 s on 32 vCPUs (AMD EPYC).", "a search of the pair's configurations, in all-electron Hartree–Fock in PySCF (2 atoms): 1,241 s on 16 vCPUs (AMD EPYC).", "all-electron runs of a free atom in PySCF, from each high-spin filling of its s and d orbitals: r²SCAN, LDA, PBE0, ωB97M-V, Hartree–Fock, MP2 and CCSD(T), 2 runs (1 atoms): 79 to 83 s each on 16 vCPUs (Intel Xeon).", "all-electron r²SCAN single points without spin in PySCF, of the pair and its atoms (2 atoms): 117 s on 16 vCPUs (AMD EPYC)."]}